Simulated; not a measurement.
{"formula": "Cs4YF7", "space_group": "C2/m", "property": "orbital make-up of the electronic states", "method": {"name": "r²SCAN, with Löwdin's projections of the states", "program": "our DFT code", "known_error": "In our tests on 61 crystals, our DFT code and VASP agreed within 0.05 eV on a centre and 1 point on a share nine times in ten, but another choice of orbitals often changes a share by 10 to 60% of itself, and typically moves a centre by 0.1 eV, or by 0.3 for an early metal's d and 0.7 for a metal's p."}, "notes": ["Our DFT code projects the states on free atoms' orbitals, made orthogonal by Löwdin's method, and our own script averages over energy, so counts and shares are approximate.", "A shell's centre is the mean energy of the middle 80% of its filled states, over all its element's atoms, and its marks are the means around their 10% and 90% points. Its count includes its share of the bonds, so a formally empty shell has one too.", "What a shell has below the lowest energy that is counted, as in the 2s bands of N, O and F, is left out, so its count can be short.", "Energies are from the valence-band top, and states are counted down to −12 eV, or −17 for Cs 5p. A shell may have gaps between its marks, so its centre is a mean and needn't be a level. Weight in a distant band can pull a mark far out, and the centre too.", "The shares of the highest filled and the lowest empty state are means over any states that are degenerate with them. Those within 0.3 eV can differ, since a flatter band nearby can outweigh that state.", "The empty d shell of Cs isn't projected on, so the other atoms' shares take in part of that weight.", "The d shell of Y is wide enough to take in part of the neighbours' states, so its weight in the filled states can be too high.", "These states are calculated without spin–orbit coupling, which would split Cs 5p.", "The remaining notes are on the crystal's structure and ground state.", "The gap of a halide in r²SCAN is typically 25 to 35% too narrow, by our tests."], "caution": "Some of these results are doubtful; see the notes after them.", "values": {"filled_shells": {"Cs 5p": {"electrons_per_atom": 5.9, "centre_eV": -5.42, "lower_mark_eV": -5.9, "upper_mark_eV": -4.6}, "Y 4d": {"electrons_per_atom": 1.0, "centre_eV": -2.63, "lower_mark_eV": -4.7, "upper_mark_eV": -1.7}, "F 2p": {"electrons_per_atom": 5.7, "centre_eV": -1.4, "lower_mark_eV": -3.0, "upper_mark_eV": -0.1}}, "shares_within_0.3_eV_of_the_valence_band_top_percent": {"F 2p": 94, "the rest": 6}, "shares_within_0.3_eV_of_the_conduction_band_bottom_percent": {"F 2p": 1, "the rest": 98}, "shares_of_the_highest_filled_state_percent": {"F 2p": 94, "the rest": 6}, "shares_of_the_lowest_empty_state_percent": {"F 2p": 1, "the rest": 99}}, "structure": {"cell": {"a": 14.769, "b": 4.473, "c": 11.252, "beta": 124.01}, "sites": [["Cs", "4i", 0.2825, 0, 0.6645], ["Cs", "4i", 0.4198, 0, 0.2649], ["Y", "2a", 0, 0, 0], ["F", "2b", 0, 0.5, 0], ["F", "4i", 0.0242, 0, 0.208], ["F", "4i", 0.1747, 0, 0.1088], ["F", "4i", 0.3645, 0, 0.4764]], "relaxed_in": "r²SCAN", "starting_structure": "a calculated one from the Alexandria database"}, "ground_state": {"method": "r²SCAN", "program": "our DFT code", "energy_above_hull_meV_per_atom": 60, "magnetic_order": "none"}, "notes_on_the_results": {"notes": ["The highest energy at which Cs 5p holds most of the states is −4.84 eV, and the next band begins 0.60 eV above that.", "The rest of the states lies in shells that aren't named, such as most elements' outer s, or in no orbital, as between the atoms. At the conduction-band bottom it is so large that the named shells are a poor description. Most metals' empty p shells aren't projected on, so their neighbours' counts and shares take in part of that weight."]}, "run_times": {"this_property": ["Our DFT code, r²SCAN single point with density of states (12 atoms, 6×6×6 k-mesh, 14×14×14 k-mesh for the density of states): 2.5 min on 16 vCPUs (Intel Xeon)."]}}